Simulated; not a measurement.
{"formula": "CrNi4Rh", "space_group": "P-1", "property": "relaxed structure and formation energy", "method": {"name": "r²SCAN", "program": "dft", "known_error": "On magnetic metals in our tests, it missed measured formation enthalpies by 0.08 eV per atom and volumes by 2% on average. Its competing phases and elements may have used any of our builds. Put on one zero, their energies agreed within 0.13 meV per atom in nine of ten, but about one magnetic run in fifty ended in another state."}, "notes": ["A learned potential took the relaxation's first steps, and DFT finished it. No distortion of lower symmetry was looked for, except any that an order of spins or orbitals brings, so the crystal may be unstable against one.", "The hull is built from a list of measured and predicted phases of these elements, in the same method. Most of those were relaxed by a learned potential and then loosely by DFT, which in a few left the potential's cell as it was.", "In our tests the cohesive energies of 22 transition metals missed by 0.4 eV per atom on average, and a compound carries its elements' errors in proportion.", "The states at the Fermi level are averaged over about 0.1 eV.", "A label such as Ni1 counts that element's sites, in the structure's order.", "The formation energy is relative to antiferromagnetic bcc Cr, ferromagnetic fcc Ni and fcc Rh.", "Our list of phases has no other structure of this formula, so none was compared.", "r²SCAN puts the magnetic metals Cr, Fe and Co too low in energy beside many of their compounds, so one that has been made can seem unstable, most of all where that element is among its competing phases. In our tests, the formation energies of CoSb, Co₂P, Zr₂Co, HfCo₂, FeGe, FeSi and Cr₃Si lay about 0.1 to 0.2 eV per atom above measured ones, but those of Pt's alloys with Cr or Fe (CrPt₃, FePt, FePt₃ and Fe₃Pt) lay about as far below.", "r²SCAN can give a metal moments that are too large, or that the real one lacks, and can choose the wrong order."], "caution": "Some of these results are doubtful; see the notes after them.", "values": {"formation_energy_eV_per_atom": 0.05, "energy_above_hull_meV_per_atom": 100, "cohesive_energy_eV_per_atom": 4.54, "band_gap_eV": 0.0, "states_at_fermi_level_per_eV_per_atom": 1.37, "unenhanced_sommerfeld_coefficient_mJ_per_K2_per_mol_of_atoms": 3.23, "density_g_per_cm3": 9.32, "volume_Å3_per_atom": 11.58, "magnetic_order": "antiferromagnetic", "kind_of_order_is_decided_in_this_method": false, "net_moment_μB_per_formula_unit": 0.0, "dimensions_of_bonding": 3, "is_polar": false, "nearest_neighbours_Å": {"Ni–Ni": 2.43, "Cr–Ni": 2.53, "Cr–Rh": 2.53}, "neighbours": {"Cr": "6 Ni at 2.53 to 2.63 Å, 4 Rh (2 at 2.53, 1 at 2.55 and 1 at 2.56 Å) and 2 Cr at 2.58 and 2.59 Å [anticuboctahedron]", "Ni1": "10 Ni at 2.43 to 2.58 Å, 1 Rh at 2.54 Å and 1 Cr at 2.57 Å [anticuboctahedron]", "Ni2": "8 Ni at 2.43 to 2.58 Å, 2 Cr at 2.54 and 2.63 Å and 2 Rh at 2.56 and 2.65 Å [anticuboctahedron]", "Ni3": "8 Ni at 2.45 to 2.59 Å, 2 Cr at 2.53 and 2.60 Å and 2 Rh at 2.56 and 2.63 Å [anticuboctahedron]", "Ni4": "10 Ni at 2.43 to 2.59 Å, 1 Rh at 2.54 Å and 1 Cr at 2.56 Å [anticuboctahedron]", "Rh": "4 Cr (2 at 2.53, 1 at 2.55 and 1 at 2.56 Å), 6 Ni at 2.54 to 2.65 Å and 2 Rh at 2.60 and 2.61 Å [anticuboctahedron]"}, "lowest_mixture_of_other_formulas": [{"formula": "Ni", "share_of_atoms": 0.667}, {"formula": "CrRh", "space_group": "P4/mmm", "share_of_atoms": 0.333, "formation_energy_eV_per_atom": -0.15, "structure_is_by_analogy": true}], "energy_above_that_mixture_meV_per_atom": 100}, "structure": {"cell": {"a": 4.792, "b": 4.925, "c": 6.705, "alpha": 95.93, "beta": 95.62, "gamma": 116.59}, "sites": [["Cr", "2i", 0.0141, 0.2652, 0.0594], ["Ni", "2i", 0.1506, 0.901, 0.6023], ["Ni", "2i", 0.175, 0.4313, 0.7107], ["Ni", "2i", 0.3178, 0.074, 0.2849], ["Ni", "2i", 0.349, 0.5983, 0.3961], ["Rh", "2i", 0.4827, 0.234, 0.9364]], "relaxed_in": "r²SCAN", "before_relaxation": {"source": "a calculated one from the Alexandria database", "space_group": "P-1", "cell": {"a": 4.811, "b": 4.917, "c": 6.701, "alpha": 95.92, "beta": 95.79, "gamma": 116.38}, "sites": [["Cr", "2i", 0.0131, 0.2704, 0.0608], ["Ni", "2i", 0.1504, 0.8975, 0.6082], ["Ni", "2i", 0.1697, 0.4313, 0.7154], ["Ni", "2i", 0.3086, 0.0714, 0.281], ["Ni", "2i", 0.3474, 0.5953, 0.3895], ["Rh", "2i", 0.4795, 0.2323, 0.9371]]}}, "notes_on_the_results": {"notes": ["The magnetic order is undecided, since the lowest states are too close to rank with confidence."]}, "run_times": {"relaxation_and_ground_state": ["The learned potential PET-OMat, first guess at the structure, which DFT may not use (12 atoms): 10 s on 4 vCPUs (AMD EPYC).", "r²SCAN single point (12 atoms, 75 k-points, spin-polarised): 39 s on 4 vCPUs (Intel Xeon).", "r²SCAN single point, 22 runs: from 9 s (12 atoms, 336 k-points, light settings) to 4.0 min (12 atoms, 720 k-points, spin-polarised) on 16 vCPUs, summing to 32 min.", "r²SCAN relaxation, 4 runs (spin-polarised): from 60 s (12 atoms, 320 k-points, 6 steps) to 2.9 min (24 atoms, 160 k-points, 7 steps) on 16 vCPUs (Intel Xeon), summing to 8.2 min.", "r²SCAN single point, with its SCF unconverged, 2 runs (spin-polarised, light settings): 7.7 min (24 atoms, 168 k-points) and 13 min (12 atoms, 336 k-points) on 16 vCPUs (Intel Xeon).", "r²SCAN single point, 2 runs (spin-polarised, light settings): 5.2 min (24 atoms, 168 k-points) and 5.3 min (12 atoms, 336 k-points) on 32 vCPUs (Intel Xeon).", "r²SCAN single point, 2 runs (24 atoms, 168 k-points, spin-polarised, light settings): 2.6 to 2.7 min each on 16 vCPUs (Intel Xeon).", "r²SCAN single point with band energies, 2 runs (24 atoms, 360 k-points, bands at 212 k-points, spin-polarised): 93 s to 4.6 min each on 16 vCPUs.", "Together these used 25 vCPU-hours."]}}